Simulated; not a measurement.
{"formula": "Sc5Ru2", "space_group": "C2/c", "property": "orbital make-up of the electronic states", "method": {"name": "r²SCAN, with Löwdin's projections of the states", "program": "our DFT code", "known_error": "In our tests on 61 crystals, our DFT code and VASP agreed within 0.05 eV on a centre and 1 point on a share nine times in ten, but another choice of orbitals often changes a share by 10 to 60% of itself, and typically moves a centre by 0.1 eV, or by 0.3 for an early metal's d and 0.7 for a metal's p."}, "notes": ["Our DFT code projects the states on free atoms' orbitals, made orthogonal by Löwdin's method, and our own script averages over energy, so counts and shares are approximate.", "A shell's centre is the mean energy of the middle 80% of its filled states, over all its element's atoms, and its marks are the means around their 10% and 90% points. Its count includes its share of the bonds, so a formally empty shell has one too.", "Energies are from the Fermi level, and states are counted down to −12 eV, or −17 for Sc 3d. A shell may have gaps between its marks, so its centre is a mean and needn't be a level. Weight in a distant band can pull a mark far out, and the centre too.", "Densities of states are of both spins, and are converged to about 5%, except beside narrow peaks and in dips. Those at the Fermi level are averaged over about 0.1 eV, so beside a steep edge they take in its tail.", "The rest of the states lies in shells that aren't named, such as most elements' outer s, or in no orbital, as between the atoms. Most metals' empty p shells aren't projected on, so their neighbours' counts and shares take in part of that weight.", "The d shell of Sc is wide enough to take in part of the neighbours' states, so its weight in the filled states and at the Fermi level can be too high."], "values": {"filled_shells": {"Sc 3d": {"electrons_per_atom": 1.8, "centre_eV": -1.81, "lower_mark_eV": -3.1, "upper_mark_eV": -0.2}, "Ru 4d": {"electrons_per_atom": 7.7, "centre_eV": -2.34, "lower_mark_eV": -3.1, "upper_mark_eV": -1.5}}, "states_at_the_fermi_level_per_eV_per_atom": 0.83, "mean_states_per_eV_per_atom_in_ranges_from_the_fermi_level": {"−1.5 to 0 eV": 0.6, "−0.3 to 0 eV": 0.77, "0 to 0.3 eV": 0.94, "0 to 1.5 eV": 1.2}, "shares_at_the_fermi_level_percent": {"Sc 3d": 71, "Ru 4d": 9, "the rest": 20}, "states_at_the_fermi_level_per_eV_per_atom_of_its_element": {"Sc 3d": 0.83, "Ru 4d": 0.25}}, "structure": {"cell": {"a": 14.612, "b": 5.851, "c": 6.879, "beta": 97.41}, "sites": [["Sc", "4e", 0, 0.0868, 0.25], ["Sc", "8f", 0.0931, 0.3802, 0.9149], ["Sc", "8f", 0.2179, 0.0773, 0.3169], ["Ru", "8f", 0.1106, 0.2121, 0.5781]], "relaxed_in": "r²SCAN", "starting_structure": "a calculated one from the Alexandria database"}, "ground_state": {"method": "r²SCAN", "program": "our DFT code", "energy_above_hull_meV_per_atom": 39, "magnetic_order": "none"}, "notes_on_the_results": {"notes": ["Within 1.5 eV of the Fermi level the density of states, per eV and atom and averaged over about 0.1 eV, is highest (1.61) at +1.45 eV. Within 1.5 eV of the Fermi level it is lowest (0.41) at −0.55 eV."]}, "run_times": {"this_property": ["Our DFT code, r²SCAN single point with density of states (14 atoms, 245 k-points, 1,440-point k-mesh for the density of states): 73 s on 16 vCPUs (AMD EPYC)."]}}